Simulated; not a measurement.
{"formula": "CaLaGa3OS6", "space_group": "P2_1", "property": "electric field gradients and quadrupole couplings", "method": {"name": "r²SCAN", "program": "dft", "known_error": "In our tests on 74 crystals, 83 quadrupole couplings of various elements lay typically 10% from the measured ones, and within 25% four times in five, though small ones can be far off."}, "notes": ["The gradients are for atoms at rest. Vzz is the tensor's principal value of largest size. A coupling is the size of eQVzz/h, for the isotope's tabulated quadrupole moment Q (Stone, IAEA, INDC(NDS)-0833, 2021). A site's number counts its element's sites in the structure's order.", "The remaining notes are on the crystal's structure and ground state.", "The gap in r²SCAN is typically 20 to 30% too narrow, by our tests."], "caution": "Some of these results are doubtful; see the notes after them.", "values": {"sites": {"Ca": {"Vzz_1e21_V_per_m2": 1.45, "asymmetry": 0.14, "isotope": "43Ca", "quadrupole_coupling_size_MHz": 1.43, "highest_NQR_line_MHz": 0.306}, "La": {"Vzz_1e21_V_per_m2": 8.2, "asymmetry": 0.95, "isotope": "139La", "quadrupole_coupling_size_MHz": 40.8, "highest_NQR_line_MHz": 7.9}, "Ga1": {"Vzz_1e21_V_per_m2": -4.59, "asymmetry": 0.42, "Vzz_axis": "at 52° to its shortest bond (to O)", "isotope": "69Ga", "quadrupole_coupling_size_MHz": 19.0, "highest_NQR_line_MHz": 9.75}, "Ga2": {"Vzz_1e21_V_per_m2": -5.07, "asymmetry": 0.46, "Vzz_axis": "along a", "isotope": "69Ga", "quadrupole_coupling_size_MHz": 21.0, "highest_NQR_line_MHz": 10.8}, "Ga3": {"Vzz_1e21_V_per_m2": -3.65, "asymmetry": 0.2, "Vzz_axis": "at 28° to its shortest bond (to S)", "isotope": "69Ga", "quadrupole_coupling_size_MHz": 15.1, "highest_NQR_line_MHz": 7.6}, "O": {"Vzz_1e21_V_per_m2": -5.06, "asymmetry": 0.91, "isotope": "17O", "quadrupole_coupling_size_MHz": 3.13, "highest_NQR_line_MHz": 0.841}, "S1": {"Vzz_1e21_V_per_m2": 10.5, "asymmetry": 0.15, "isotope": "33S", "quadrupole_coupling_size_MHz": 17.6, "highest_NQR_line_MHz": 8.84}, "S2": {"Vzz_1e21_V_per_m2": 10.2, "asymmetry": 0.22, "isotope": "33S", "quadrupole_coupling_size_MHz": 17.1, "highest_NQR_line_MHz": 8.63}, "S3": {"Vzz_1e21_V_per_m2": -8.22, "asymmetry": 0.78, "isotope": "33S", "quadrupole_coupling_size_MHz": 13.8, "highest_NQR_line_MHz": 7.56}, "S4": {"Vzz_1e21_V_per_m2": -7.31, "asymmetry": 0.85, "isotope": "33S", "quadrupole_coupling_size_MHz": 12.3, "highest_NQR_line_MHz": 6.83}, "S5": {"Vzz_1e21_V_per_m2": -6.66, "asymmetry": 0.89, "isotope": "33S", "quadrupole_coupling_size_MHz": 11.2, "highest_NQR_line_MHz": 6.28}, "S6": {"Vzz_1e21_V_per_m2": -7.41, "asymmetry": 0.84, "isotope": "33S", "quadrupole_coupling_size_MHz": 12.4, "highest_NQR_line_MHz": 6.91}}}, "structure": {"cell": {"a": 6.058, "b": 9.33, "c": 9.325, "beta": 90.11}, "sites": [["Ca", "2a", 0.0118, 0, 0.4059], ["La", "2a", 0.013, 0.3044, 0.1005], ["Ga", "2a", 0.4295, 0.0275, 0.1234], ["Ga", "2a", 0.4307, 0.2808, 0.3765], ["Ga", "2a", 0.5003, 0.1554, 0.7441], ["O", "2a", 0.2842, 0.1606, 0.2422], ["S", "2a", 0.2065, 0.7867, 0.6165], ["S", "2a", 0.2071, 0.5174, 0.8854], ["S", "2a", 0.2493, 0.2193, 0.5791], ["S", "2a", 0.2504, 0.488, 0.3196], ["S", "2a", 0.2541, 0.0852, 0.9141], ["S", "2a", 0.2521, 0.8232, 0.1857]], "relaxed_in": "r²SCAN", "starting_structure": "a calculated one from the Materials Project"}, "ground_state": {"method": "r²SCAN", "program": "dft", "energy_above_hull_meV_per_atom": 0, "magnetic_order": "none"}, "notes_on_the_results": {"notes": ["By Löwdin's projections, Ga1's p orbital along the axis of Vzz holds 0.57 electrons, and the two across it 0.52 each on average; Ga2's p orbital along the axis of Vzz holds 0.59 electrons, and the two across it 0.51 each on average; Ga3's p orbital along the axis of Vzz holds 0.59 electrons, and the two across it 0.55 each on average. These counts move charge from anions to cations, so they compare only between sites with like neighbours, and to about 0.03 electron. In our tests an imbalance of under 0.2 electron followed the gradient poorly.", "Where the asymmetry is near 1, Vzz's sign and axis say little."]}, "run_times": {"this_property": ["r²SCAN single point with electric field gradients (24 atoms, 72 k-points): 22 s on 16 vCPUs (AMD EPYC).", "r²SCAN single point (24 atoms, 72 k-points): 29 s on 16 vCPUs (AMD EPYC).", "Together these used 14 vCPU-minutes."]}}